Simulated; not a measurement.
{"formula": "Cu6Zn8Ge", "space_group": "R-3", "property": "plasma frequency and Fermi velocity", "method": {"name": "r²SCAN", "program": "The DFT code and BoltzTraP2 26.3.1", "known_error": "In our tests on 28 metals, its plasma frequencies missed the measured ones by 13% in the median and were mostly too high, most of all in the magnets Fe and FeSn, at 1.7 and 2.6 times the measured."}, "notes": ["BoltzTraP2 interpolated the bands from 3386 irreducible k-points. The sums over the Fermi surface are at 300 K, without spin–orbit coupling. The plasma frequency is Drude's, unscreened. All electrons are taken to have one mean free path λ, which isn't calculated. Correlations that make electrons heavier are left out."], "values": {"plasma_frequency_eV": 5.88, "rms_fermi_velocity_1e5_m_per_s": 8.66, "resistivity_times_mean_free_path_1e-16_ohm_m2": 13.2, "lowest_plasma_frequency_eV": 5.16, "highest_plasma_frequency_eV": 6.22, "resistivity_times_mean_free_path_along_best_axis_1e-16_ohm_m2": 12.3, "resistivity_times_mean_free_path_along_worst_axis_1e-16_ohm_m2": 15.5}, "structure": {"cell": {"a": 7.024, "c": 14.958}, "sites": [["Cu", "18f", 0.002, 0.3341, 0.621], ["Zn", "6c", 0, 0, 0.331], ["Zn", "18f", 0.0027, 0.659, 0.8774], ["Ge", "3a", 0, 0, 0]], "relaxed_in": "r²SCAN", "starting_structure": "a calculated one from the Alexandria database"}, "ground_state": {"method": "r²SCAN", "program": "dft", "energy_above_hull_meV_per_atom": 79, "magnetic_order": "none"}, "notes_on_the_results": {"notes": ["The plasma frequency is 6.22 eV in the ab plane and 5.16 along c, with a root mean square of 5.88. On their own k-mesh, these sums have 0.25 states per eV and atom at the Fermi level.", "The resistivity times λ is 12.3 × 10⁻¹⁶ Ω m² in the ab plane and 15.5 along c, with a harmonic mean of 13.2."]}, "run_times": {"this_property": ["r²SCAN single point with band energies, 13 runs (15 atoms, 6×6×6 k-mesh): from 16 s (bands at 70 k-points) to 74 s (bands at 846 k-points) on 16 vCPUs, summing to 8.7 min.", "BoltzTraP2, band interpolation and Boltzmann transport, 4 runs (15 atoms): from 10 s (5 bands, 70 irreducible k-points) to 23 s (6 bands, 1,342 irreducible k-points) on 4 vCPUs (Intel Xeon), summing to 60 s.", "BoltzTraP2, band interpolation and Boltzmann transport (15 atoms, 6 bands, 3,386 irreducible k-points): 46 s on 32 vCPUs (AMD EPYC).", "Together these used 2.8 vCPU-hours."]}}